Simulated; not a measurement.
{"material": "amorphous SiO₂/largely crystalline HfO₂ with an oxide layer of 75% Ba and 25% Ca", "family": "dipole layers between amorphous silica and largely crystalline hafnia", "design": {"dopant": "Ca", "codopant": "Ba", "share": 75}, "added_cations_1e14_per_cm2": {"Ba": 5.44, "Ca": 1.81}, "method": "Learned potentials made this structure. NEP89 quenched the two films, and PET-MAD relaxed them, and then, with every mass set to 25 u, melted the middle of the stack at 5000 K, held it at 3200 K for 4.5 ps, cooled it to 1400 K in 9 ps and then to 100 K, and relaxed it. r²SCAN at 500 eV (PAW, Γ point, dipole correction) then relaxed it for up to 12 steps, towards 0.12 eV/Å. Atoms tagged 0 stayed where the potentials put them, and those tagged 2 moved as one body. The undoped stacks' and crystalline oxides' values were calculated beforehand in the DFT code, with the same PAW files. A threshold shift is the vacuum step of a blank, which is the same stack with a layer of HfO₂, less this stack's.", "check_against_measurements": "This method missed its check: for six elements, differences between mean shifts were 0.32 V off, where 0.25 was allowed and predicting no change gives 0.44. That supports a large change's direction, and not its size. The other quantities are unchecked. No measured shift was compared for Ba. No measured shift was compared for Ca.", "limits": "There is no silicon channel, gate metal or fixed charge, and the layer was put at the interface by hand. The potentials have no explicit long-range electrostatics. PET-MAD's energies favour large dipoles more than r²SCAN's do, so it probably exaggerates differences between layers. The slab's free faces can set its gap. The melt's height is fixed by an assumed volume for each oxide, which the added thickness mostly repeats.", "note": "This is one small glass. Its step scatters from glass to glass by 0.6 to 1.2 V, depending on the layer, so only the mean of many is a prediction. A state's shares are as the DFT code divides it among the atoms, and another division would give other shares.", "zero_of_the_shifts": "The blank only adds HfO₂ to HfO₂, which should shift nothing, yet its vacuum step lies 0.26 ± 0.05 V from that of the stack with no layer, for an unknown cause. So the zero of these shifts is unsure by about that much, and those from the blank were mostly more negative than the measured ones.", "threshold_shift_of_all_cells_V": {"mean": -1.33, "standard_error": 0.085, "cells": 128, "mean_from_the_stack_with_no_layer": -1.065}, "r2SCAN": {"vacuum_step_hafnia_less_silica_eV": 0.666, "slab_gap_eV": 3.596, "highest_filled_state_shares": {"O": 0.95, "Si": 0.0, "Hf": 0.05, "Ca": 0.0, "Ba": 0.0}, "lowest_empty_state_shares": {"O": 0.68, "Si": 0.28, "Hf": 0.0, "Ca": 0.01, "Ba": 0.02}, "threshold_shift_V": -2.292, "largest_force_left_eV_per_angstrom": 0.1, "dopants": {"Ba": {"effective_coordination_number": 5.79, "oxygen_bond_angstrom": 2.722, "share_of_its_oxygens_on_Si": 0.38, "share_of_its_oxygens_on_Hf": 0.69}, "Ca": {"effective_coordination_number": 4.13, "oxygen_bond_angstrom": 2.316, "share_of_its_oxygens_on_Si": 0.62, "share_of_its_oxygens_on_Hf": 0.38}}, "Si_O_Si_bridges": 44, "oxygens_on_one_Si": 8, "O_O_bonds": 0}, "structure_from_the_learned_potentials": {"cell_angstrom": [10.5, 10.5, 30.0], "elements": "O O O Si O Si Si Si O O O O O O Si O Si Si O O O O O O Si O Si O O Si Si Si O Si O O O Si Si O O O O O O O O Si O O O Si O Si O O O O O O Si O Si O Si O Si O Si O Si O O O O O O O Hf O O O O O O Hf Hf Hf O Hf O Hf O O Hf O O O O O O O O O O Hf O O Hf O O O O Hf O Hf Hf O O O O Hf O Hf O O Hf O O O Hf Hf O O Hf Hf Hf Hf O Hf Hf O O Hf O O Ca Ba O O Ba O Ba Ba O Ca Ba O Ba O", "tags": "1010001111111110011110001100010101011111001110111010111000000010011100001121121121221222111112221212112112221122111122222121122111112122222122211111111111111111", "positions_angstrom": [[3.403, 8.375, 10.231], [4.009, 0.845, 6.044], [0.87, 1.813, 10.628], [4.506, 9.771, 6.159], [3.148, 3.468, 6.511], [2.521, 4.906, 7.108], [3.552, 4.74, 10.008], [8.317, 3.102, 9.207], [4.95, 10.442, 12.476], [8.178, 5.714, 12.488], [7.29, 1.82, 14.631], [9.711, 0.069, 11.556], [2.29, 4.05, 10.729], [9.391, 8.133, 12.851], [4.819, 1.536, 12.03], [4.399, 2.02, 8.404], [7.486, 9.611, 6.35], [5.469, 2.588, 9.46], [7.382, 7.266, 14.436], [4.877, 3.888, 10.156], [7.409, 9.678, 12.275], [7.993, 0.663, 6.209], [10.472, 0.589, 6.593], [8.596, 8.468, 5.936], [5.942, 9.475, 11.649], [9.308, 6.087, 10.176], [9.773, 7.464, 6.492], [3.448, 8.718, 5.448], [9.188, 4.302, 8.621], [0.501, 0.241, 10.526], [3.411, 1.947, 7.106], [9.099, 4.975, 11.342], [0.634, 7.739, 5.602], [1.99, 2.639, 11.521], [2.069, 1.305, 7.765], [1.648, 9.901, 11.308], [2.356, 7.651, 12.637], [8.867, 9.176, 11.745], [8.702, 6.803, 13.644], [8.347, 3.557, 10.785], [2.666, 6.396, 6.4], [0.243, 10.16, 8.989], [8.864, 8.55, 10.265], [6.794, 3.024, 8.681], [3.358, 1.736, 11.395], [9.349, 5.873, 6.419], [5.898, 9.814, 10.084], [2.079, 8.318, 11.224], [0.887, 7.579, 10.382], [8.902, 1.745, 8.487], [5.873, 1.739, 10.808], [9.834, 4.478, 7.133], [4.002, 6.004, 10.9], [5.787, 2.289, 14.89], [1.667, 2.76, 13.064], [1.863, 9.152, 7.288], [10.144, 7.732, 8.069], [6.03, 9.548, 5.577], [9.42, 3.087, 6.327], [0.948, 4.583, 7.282], [9.185, 1.55, 6.887], [3.348, 5.159, 8.465], [4.656, 7.38, 10.437], [7.209, 9.273, 7.913], [2.166, 7.961, 6.173], [4.986, 1.155, 15.791], [9.939, 7.466, 9.664], [5.483, 7.909, 11.786], [1.078, 0.036, 7.649], [4.611, 9.432, 7.756], [5.838, 8.989, 8.711], [5.655, 7.423, 9.1], [2.276, 0.194, 17.031], [5.467, 6.191, 16.267], [1.646, 4.35, 24.5], [0.267, 1.188, 15.375], [1.164, 5.904, 19.008], [4.085, 0.841, 24.55], [0.315, 0.644, 17.25], [9.163, 9.925, 16.924], [1.681, 2.603, 22.543], [0.184, 2.177, 18.559], [1.644, 0.85, 24.496], [6.897, 7.844, 24.501], [7.77, 10.236, 19.582], [5.522, 4.344, 23.027], [0.274, 4.347, 23.024], [8.19, 6.093, 24.124], [8.16, 4.958, 19.52], [6.685, 6.126, 20.383], [4.51, 8.611, 15.743], [3.029, 6.109, 19.573], [5.152, 6.218, 19.087], [4.087, 4.343, 24.551], [5.522, 0.842, 23.028], [9.335, 0.846, 24.552], [3.082, 5.496, 14.786], [1.683, 9.595, 22.542], [4.894, 9.808, 18.465], [9.338, 4.345, 24.55], [0.294, 7.827, 20.906], [0.597, 0.846, 20.918], [9.654, 2.598, 22.734], [3.241, 6.324, 17.549], [5.453, 0.962, 20.952], [8.188, 9.593, 24.126], [9.658, 9.598, 22.737], [4.405, 2.593, 22.737], [5.985, 9.723, 20.148], [5.731, 4.29, 20.935], [6.932, 6.096, 22.541], [9.656, 6.095, 22.731], [5.694, 7.911, 20.941], [3.995, 4.735, 16.306], [8.276, 7.433, 20.2], [9.891, 6.07, 19.931], [8.187, 2.595, 24.127], [4.407, 9.592, 22.734], [6.933, 9.589, 22.544], [6.897, 4.347, 24.497], [1.646, 7.844, 24.494], [3.953, 1.237, 17.644], [1.683, 6.092, 22.538], [8.734, 8.744, 18.55], [2.962, 4.077, 20.184], [4.407, 6.093, 22.734], [0.271, 0.848, 23.027], [5.405, 2.382, 18.633], [0.332, 9.481, 18.727], [3.236, 2.993, 16.945], [1.422, 9.344, 20.384], [4.539, 2.746, 20.314], [9.338, 7.843, 24.547], [6.96, 8.129, 17.677], [0.274, 7.844, 23.022], [5.525, 7.842, 23.027], [2.938, 6.092, 24.123], [2.937, 2.594, 24.126], [4.087, 7.842, 24.551], [4.966, 7.776, 17.456], [2.938, 9.591, 24.125], [6.93, 2.593, 22.544], [6.894, 0.844, 24.497], [1.3, 2.627, 20.176], [0.069, 4.191, 20.833], [4.968, 2.343, 13.406], [1.458, 5.562, 13.209], [9.524, 2.344, 13.472], [5.647, 3.756, 15.525], [10.404, 4.474, 12.065], [2.573, 0.608, 14.435], [2.886, 8.107, 19.877], [7.794, 5.513, 16.626], [1.085, 7.357, 16.659], [2.982, 1.516, 19.576], [4.852, 7.042, 14.197], [7.099, 9.783, 15.418], [9.543, 6.925, 18.016], [8.199, 2.398, 20.2], [9.896, 6.206, 14.572]]}, "structure_after_r2SCAN": {"cell_angstrom": [10.5, 10.5, 30.0], "elements": "O O O Si O Si Si Si O O O O O O Si O Si Si O O O O O O Si O Si O O Si Si Si O Si O O O Si Si O O O O O O O O Si O O O Si O Si O O O O O O Si O Si O Si O Si O Si O Si O O O O O O O Hf O O O O O O Hf Hf Hf O Hf O Hf O O Hf O O O O O O O O O O Hf O O Hf O O O O Hf O Hf Hf O O O O Hf O Hf O O Hf O O O Hf Hf O O Hf Hf Hf Hf O Hf Hf O O Hf O O Ca Ba O O Ba O Ba Ba O Ca Ba O Ba O", "tags": "1010001111111110011110001100010101011111001110111010111000000010011100001121121121221222111112221212112112221122111122222121122111112122222122211111111111111111", "positions_angstrom": [[3.345, 8.361, 10.175], [4.009, 0.845, 6.044], [0.838, 1.846, 10.515], [4.506, 9.771, 6.159], [3.148, 3.468, 6.511], [2.521, 4.906, 7.108], [3.554, 4.753, 10.013], [8.296, 3.106, 9.188], [4.904, 10.507, 12.444], [8.094, 5.746, 12.41], [7.121, 1.887, 14.561], [9.684, 0.11, 11.512], [2.28, 4.067, 10.695], [9.343, 8.154, 12.763], [4.754, 1.594, 11.971], [4.399, 2.02, 8.404], [7.486, 9.611, 6.35], [5.473, 2.614, 9.437], [7.289, 7.336, 14.322], [4.902, 3.931, 10.121], [7.37, 9.747, 12.22], [7.993, 0.663, 6.209], [10.472, 0.589, 6.593], [8.596, 8.468, 5.936], [5.895, 9.535, 11.626], [9.199, 6.136, 10.11], [9.773, 7.464, 6.492], [3.448, 8.718, 5.448], [9.188, 4.302, 8.621], [0.48, 0.277, 10.504], [3.411, 1.947, 7.106], [9.02, 5.016, 11.279], [0.634, 7.739, 5.602], [1.939, 2.646, 11.457], [2.069, 1.305, 7.765], [1.627, 9.935, 11.286], [2.342, 7.704, 12.611], [8.822, 9.23, 11.697], [8.605, 6.847, 13.562], [8.262, 3.588, 10.746], [2.666, 6.396, 6.4], [0.243, 10.16, 8.989], [8.809, 8.614, 10.209], [6.788, 3.021, 8.618], [3.315, 1.755, 11.281], [9.349, 5.873, 6.419], [5.857, 9.847, 10.054], [2.04, 8.349, 11.196], [0.822, 7.603, 10.397], [8.902, 1.745, 8.487], [5.855, 1.763, 10.777], [9.834, 4.478, 7.133], [3.992, 6.023, 10.902], [5.615, 2.366, 14.799], [1.558, 2.699, 12.979], [1.863, 9.152, 7.288], [10.144, 7.732, 8.069], [6.03, 9.548, 5.577], [9.42, 3.087, 6.327], [0.948, 4.583, 7.282], [9.185, 1.55, 6.887], [3.348, 5.159, 8.465], [4.623, 7.402, 10.42], [7.209, 9.273, 7.913], [2.166, 7.961, 6.173], [4.759, 1.204, 15.6], [9.881, 7.505, 9.66], [5.424, 7.975, 11.758], [1.078, 0.036, 7.649], [4.611, 9.432, 7.756], [5.838, 8.989, 8.711], [5.655, 7.423, 9.1], [2.001, 0.209, 16.835], [5.209, 6.296, 16.08], [1.304, 4.398, 24.204], [0.05, 1.065, 15.111], [0.861, 5.947, 18.772], [3.743, 0.889, 24.254], [0.027, 0.671, 17.024], [8.817, 10.019, 16.737], [1.339, 2.651, 22.247], [-0.113, 2.266, 18.245], [1.303, 0.898, 24.2], [6.556, 7.892, 24.205], [7.501, 10.32, 19.376], [5.181, 4.392, 22.731], [-0.067, 4.394, 22.728], [7.849, 6.141, 23.828], [7.836, 5.034, 19.215], [6.36, 6.179, 20.111], [4.17, 8.668, 15.541], [2.709, 6.155, 19.362], [4.804, 6.223, 18.828], [3.746, 4.391, 24.255], [5.18, 0.89, 22.732], [8.994, 0.894, 24.256], [2.981, 5.453, 14.554], [1.341, 9.642, 22.246], [4.615, 9.902, 18.213], [8.997, 4.393, 24.254], [-0.01, 7.899, 20.606], [0.268, 0.9, 20.611], [9.312, 2.646, 22.438], [2.922, 6.357, 17.312], [5.125, 0.997, 20.662], [7.847, 9.641, 23.83], [9.317, 9.646, 22.441], [4.064, 2.641, 22.441], [5.715, 9.769, 19.902], [5.412, 4.349, 20.65], [6.591, 6.143, 22.245], [9.315, 6.143, 22.435], [5.348, 7.949, 20.637], [3.765, 4.775, 16.164], [7.967, 7.49, 19.992], [9.577, 6.126, 19.689], [7.846, 2.643, 23.831], [4.066, 9.64, 22.438], [6.592, 9.637, 22.247], [6.556, 4.395, 24.201], [1.305, 7.892, 24.198], [3.662, 1.283, 17.434], [1.342, 6.14, 22.242], [8.435, 8.816, 18.357], [2.637, 4.128, 19.945], [4.066, 6.14, 22.438], [-0.07, 0.896, 22.731], [5.1, 2.461, 18.393], [0.046, 9.53, 18.446], [2.951, 3.027, 16.687], [1.126, 9.413, 20.114], [4.225, 2.799, 20.072], [8.997, 7.891, 24.251], [6.631, 8.209, 17.555], [-0.067, 7.892, 22.726], [5.184, 7.89, 22.731], [2.597, 6.14, 23.827], [2.596, 2.642, 23.83], [3.746, 7.89, 24.255], [4.625, 7.842, 17.271], [2.597, 9.639, 23.829], [6.589, 2.641, 22.248], [6.553, 0.891, 24.201], [0.979, 2.691, 19.896], [-0.275, 4.232, 20.543], [4.867, 2.478, 13.284], [1.301, 5.624, 13.165], [9.381, 2.387, 13.402], [5.475, 3.812, 15.472], [10.355, 4.517, 11.933], [2.406, 0.458, 14.281], [2.582, 8.18, 19.553], [7.52, 5.543, 16.478], [0.813, 7.501, 16.533], [2.672, 1.586, 19.315], [4.581, 7.066, 14.038], [6.788, 9.84, 15.29], [9.251, 7.01, 17.801], [7.876, 2.469, 19.926], [9.8, 6.22, 14.457]]}, "run_times": ["melt and quench of 2 cells with the learned potential PET-MAD, 64 runs (160 atoms): 2,040 to 4,809 s each on 4 vCPUs (AMD EPYC, Intel Xeon).", "r²SCAN relaxation, 128 runs (160 atoms): 93 to 1,182 s each on 16 vCPUs (AMD EPYC, Intel Xeon).", "HSE06 single point, 4 runs (160 atoms): 399 to 710 s each on 16 vCPUs (AMD EPYC, Intel Xeon)."]}